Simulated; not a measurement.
{"formula": "TlGdS2", "space_group": "R-3m", "property": "magnetic ground state among collinear orders", "method": {"name": "r²SCAN+rVV10", "program": "dft", "known_error": "On compounds whose moments are Gd's in our tests, it told rightly whether a magnet has a net moment or is an antiferromagnet in 74 of 88, and gave a net moment to 14 of the 68 antiferromagnets. Its competing phases and elements may have used one too. Put on one zero, their energies agreed within 0.13 meV per atom in nine of ten, but about one magnetic run in fifty ended in another state."}, "notes": ["The moments are spins alone, and a site's is that within a sphere whose radius is about 0.4 of its atom's shortest bond.", "The values with spin–orbit coupling rest on a further run, with no atom moved and the spins started along c. All the others leave it out.", "The gap in r²SCAN+rVV10 is typically 20 to 30% too narrow, by our tests.", "With spin–orbit coupling a gap in r²SCAN+rVV10 is usually too narrow, so it needn't be nearer the real one than the gap without.", "The nearest spins form triangles, whose three spins can't all be opposed. So a non-collinear order, which this search leaves out, may be lower."], "caution": "Some of these results are doubtful; see the notes after them.", "values": {"magnetic_order": "antiferromagnetic", "kind_of_order_is_decided_in_this_method": true, "net_moment_μB_per_formula_unit": 0.0, "site_moments_μB": {"Gd": [6.97, -6.97]}, "with_spin_orbit": {"sizes_of_spin_moments_μB": {"Gd": 6.94}}, "without_it_on_the_same_k_points": {"sizes_of_spin_moments_μB": {"Gd": 6.97}}, "list_of_orders": [{"order": "the ground state's order (spins opposed in 2/3 of the Gd–Gd pairs at 4.04 Å, 2/3 at 6.99 Å and 1/3 at 7.80 Å)", "energy_meV_per_magnetic_atom": -3.0}, {"order": "spins opposed in 2/3 of the Gd–Gd pairs at 4.04 Å, 1/3 at 6.99 Å and 1/3 at 7.80 Å", "energy_meV_per_magnetic_atom": -2.7}, {"order": "spins opposed in 2/3 of the Gd–Gd pairs at 4.04 Å, 2/3 at 6.99 Å and 2/3 at 7.80 Å", "energy_meV_per_magnetic_atom": -2.7}, {"order": "spins opposed in none of the Gd–Gd pairs at 4.04 Å, none at 6.99 Å and all at 7.80 Å", "energy_meV_per_magnetic_atom": -0.3}, {"order": "parallel spins", "energy_meV_per_magnetic_atom": 0}]}, "structure": {"cell": {"a": 4.039, "c": 22.327}, "sites": [["Tl", "3a", 0, 0, 0], ["Gd", "3b", 0, 0, 0.5], ["S", "6c", 0, 0, 0.2339]], "relaxed_in": "r²SCAN+rVV10", "starting_structure": "a calculated one from the Materials Project"}, "ground_state": {"method": "r²SCAN+rVV10", "program": "dft", "energy_above_hull_meV_per_atom": 0}, "notes_on_the_results": {"notes": ["By their coarse meshes of k-points, the list's energies can be several meV off.", "Spins are opposed in 2/3 of the Gd–Gd pairs at 4.04 Å. The spins form alternating (101) layers, 3.5 Å apart.", "This is the lowest state found from five collinear starts. The list's distances and energies, per Gd, are from rougher runs with fewer k-points, on the structure relaxed from parallel spins. With the two compared states relaxed and with the full k-points, this state lies 2.8 meV per Gd below parallel spins. In rougher runs, whose k-points may differ, another magnetic order has nearly the lowest one's energy, and a gap in r²SCAN+rVV10 that is about 0.4 eV wider."]}}